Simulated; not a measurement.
{"material": "HfRu on 4H-SiC(0001)", "family": "contacts to silicon carbide", "design": {"semiconductor": "4H-SiC", "face": "(0001)", "contact": "HfRu"}, "name": "HfRu on 4H-SiC(0001)", "semiconductor": "4H-SiC", "semiconductor_face": "(0001)", "contact": "HfRu", "contact_structure": "relaxed from COD 1538250", "contact_space_group": "Pm-3m", "spin": "none, so any magnetic order is left out", "terminating_element": null, "segregated_element": null, "method": "Periodic cells of alternating semiconductor and contact, each with two interfaces and its own orientation of the contact, which takes the strain. The learned potential PET-MAD chose each cell's endings and arrangement. Our DFT code then relaxed all but the semiconductor's middle in r²SCAN (PAW, 480 eV). A barrier joins r²SCAN's Fermi level to the bulk's HSE06 band edges through the electrostatic potential in that middle, with spin–orbit coupling in the valence edge. It is the named face's, and the interface energy is the mean of that face's and the opposite one's. The interface energy is against the bulk semiconductor and the strained contact, whose strain energy is the learned potential's, at the chemical potentials given, which are in the middle of any range that is left free, and against the pure element for any added atoms. That with no reservoir has each cell at the potentials that favour it least, of those that the two crystals allow. A relaxation has settled once its forces are under 0.12 eV/Å and the next step promises under 0.03 eV, or once they are under 0.35 eV/Å and two steps have gained under 0.03 eV.", "check_against_measurements": {"summary": "This method failed its comparison with measurements on such contacts. Against 8 published barriers of cleanly laid or reacted contacts on bare 6H-SiC, it was 0.39 eV off (root mean square), and 0.18 eV too high on average. Seven more, on oxygen-covered 3C-SiC, were 0.71 eV too low. Over all 15, the difference between two contacts was 0.51 eV off, which is worse than the 0.41 eV of predicting none, and had the right sign in only 12 of 23 pairs that differ by 0.2 eV or more. Most compounds, and interface energies, are unchecked. The calculated gaps are 0.11 to 0.14 eV under the measured ones in Hara's thesis (Kyoto University). So these values are this method's, and aren't known to be a real contact's.", "properties": {}}, "notes": ["on this polar face the barrier is rough, as the potential's slope in the semiconductor's middle is followed in a straight line to the face", "every interface is clean and at 0 K; the search lets the outer 3 to 4 Å of each crystal mix, which for a reactive metal can take up most or all of the contact, as that may be only 11 Å thick", "the search is short and can miss the lowest arrangement, and the barriers have no image lowering or band bending", "the k-mesh is shifted to leave out the zone's centre, so states at a band's very edge aren't sampled; a negative barrier means that the Fermi level lies in the band, and its size is rough", "VASP supplied the band edges' small steps from the k-mesh to the true extrema, and the spin–orbit shift", "the search could add or remove outer atoms, so the element that meets the contact needn't be the one that usually ends this face"], "caution": "Some of these results are doubtful; see the notes after them.", "electron_barrier_eV": 1.75, "hole_barrier_eV": 1.39, "hse06_band_gap_eV": 3.14, "interface_energy_J_per_m2": 2.1, "interface_energy_with_no_reservoir_J_per_m2": 2.39, "values_are": "means over the cells", "cells_without_a_result": 0, "barrier_standard_error_eV": 0.16, "barrier_standard_error_is": "from the 0.27 eV by which such a contact's cells usually scatter", "chemical_potentials_against_the_elements_eV": {"Si": -0.36, "C": -0.36, "Hf": -0.86, "Ru": -0.86}, "cells": [{"contact_face": "(111)", "contact_strains_percent": [2.8, 2.8], "area_angstrom2": 57.4, "formula": "C63Hf21Ru21Si69", "electron_barrier_eV": 1.88, "hole_barrier_eV": 1.25, "interface_energy_J_per_m2": 2.09, "rough_electron_barrier_at_the_opposite_face_eV": 1.58, "k_mesh": [4, 4, 1], "largest_force_eV_per_angstrom": 0.071, "relaxation_settled": true, "thickest_mixed_layer_angstrom": 1.8, "contact_atoms": 42, "contact_atoms_over_3.6_angstrom_from_the_semiconductors": 23, "structure_from_the_learned_potential": {"lattice_angstrom": [[-1.538, 7.991, 0.0], [-6.152, -5.327, 0.0], [-2.739, -4.245, 37.406]], "species": ["Hf", "Hf", "Hf", "Ru", "Ru", "Ru", "Hf", "Hf", "Hf", "Ru", "Ru", "Ru", "Si", "Si", "Si", "Si", "Si", "Si", "Si", "C", "C", "C", "C", "C", "C", "C", "Si", "Si", "Si", "Si", "Si", "Si", "Si", "C", "C", "C", "C", "C", "C", "C", "Si", "Si", "Si", "Si", "Si", "Si", "Si", "C", "C", "C", "C", "C", "C", "C", "Si", "Si", "Si", "Si", "Si", "Si", "Si", "C", "C", "C", "C", "C", "C", "C", "Si", "Si", "Si", "Si", "Si", "Si", "Si", "C", "C", "C", "C", "C", "C", "C", "Si", "Si", "Si", "Si", "Si", "Si", "Si", "C", "C", "C", "C", "C", "C", "C", "Si", "Si", "Si", "Si", "Si", "Si", "Si", "C", "C", "C", "C", "C", "C", "C", "Si", "Si", "Si", "Si", "Si", "Si", "Si", "C", "C", "C", "C", "C", "C", "C", "Si", "Si", "Si", "Si", "Si", "Si", "Si", "C", "C", "C", "C", "C", "C", "C", "Si", "Si", "Si", "Si", "Si", "Hf", "Hf", "Hf", "Si", "Ru", "Ru", "Ru", "Hf", "Hf", "Hf", "Ru", "Ru", "Ru", "Hf", "Hf", "Hf", "Ru", "Ru", "Ru", "Hf", "Hf", "Hf", "Ru", "Ru", "Ru", "Hf", "Hf", "Hf", "Ru", "Ru", "Ru"], "cartesian_positions_angstrom": [[-1.113, -0.032, -16.326], [-5.579, -0.949, -16.328], [-4.091, 3.634, -16.329], [-6.158, 1.774, -15.482], [-3.082, -1.776, -15.449], [-1.543, 2.662, -15.355], [-5.187, -3.746, -14.451], [-1.859, 5.368, -14.448], [-3.732, 1.035, -14.451], [-5.5, -1.174, -13.676], [-3.937, 3.815, -13.679], [-1.344, 0.018, -13.674], [-1.53, 2.653, -12.733], [-4.195, -2.652, -12.247], [-3.28, -0.375, -12.249], [-3.306, 5.687, -12.25], [-6.15, 0.374, -12.142], [-7.366, 2.472, -12.142], [-4.944, 2.478, -12.14], [-1.539, 2.662, -10.619], [-3.075, 5.365, -10.391], [-4.583, -2.688, -10.388], [-3.115, -0.02, -10.39], [-6.145, 0.019, -10.312], [-7.676, 2.644, -10.311], [-4.636, 2.658, -10.311], [-1.547, 4.424, -9.853], [-6.162, -3.54, -9.851], [-3.061, 1.774, -9.853], [-4.624, -0.906, -9.735], [-1.549, -0.874, -9.737], [-4.597, 4.439, -9.736], [-6.153, 1.774, -9.644], [-1.549, 4.422, -7.924], [-6.161, -3.538, -7.924], [-3.059, 1.773, -7.925], [-4.613, -0.895, -7.859], [-1.544, -0.888, -7.86], [-4.611, 4.441, -7.859], [-6.152, 1.774, -7.802], [-6.163, -1.777, -7.257], [-1.532, 0.895, -7.258], [-3.072, 3.539, -7.257], [-4.595, 0.887, -7.237], [-1.547, 6.196, -7.238], [-6.163, 3.566, -7.237], [-3.076, -1.778, -7.225], [-1.534, 0.89, -5.358], [-3.075, 3.546, -5.357], [-6.156, -1.775, -5.357], [-1.542, 6.206, -5.347], [-3.076, -1.776, -5.339], [-4.603, 0.888, -5.346], [-6.157, 3.559, -5.346], [-6.154, -3.548, -4.723], [-1.541, 4.434, -4.723], [-4.616, -0.889, -4.724], [-6.152, 1.775, -4.729], [-1.537, -0.887, -4.724], [-3.07, 1.774, -4.723], [-4.613, 4.437, -4.724], [-6.152, -3.552, -2.836], [-1.538, 4.44, -2.836], [-4.614, -0.888, -2.836], [-6.152, 1.776, -2.836], [-1.538, -0.888, -2.836], [-3.076, 1.776, -2.836], [-4.614, 4.44, -2.836], [-4.614, -2.664, -2.205], [-6.152, 0.0, -2.205], [-3.076, 0.0, -2.205], [-4.614, 2.664, -2.205], [0.0, 0.0, -2.205], [-1.538, 2.664, -2.205], [-3.076, 5.327, -2.205], [-4.614, -2.664, -0.312], [-6.152, 0.0, -0.312], [-3.076, 0.0, -0.312], [-4.614, 2.664, -0.312], [0.0, 0.0, -0.312], [-1.538, 2.664, -0.312], [-3.076, 5.327, -0.312], [-6.152, -3.552, 0.312], [-1.538, 4.44, 0.312], [-4.614, -0.888, 0.312], [-6.152, 1.776, 0.312], [-1.538, -0.888, 0.312], [-3.076, 1.776, 0.312], [-4.614, 4.44, 0.312], [-6.152, -3.552, 2.199], [-1.538, 4.44, 2.199], [-4.614, -0.888, 2.199], [-6.152, 1.776, 2.199], [-1.538, -0.888, 2.199], [-3.076, 1.776, 2.199], [-4.614, 4.44, 2.199], [-1.538, 0.888, 2.83], [-3.076, 3.552, 2.83], [-6.152, -1.776, 2.83], [-1.538, 6.215, 2.83], [-3.076, -1.776, 2.83], [-4.614, 0.888, 2.83], [-6.152, 3.552, 2.83], [-1.532, 0.882, 4.725], [-3.082, 3.56, 4.72], [-6.162, -1.778, 4.727], [-1.534, 6.21, 4.723], [-3.071, -1.774, 4.725], [-4.614, 0.889, 4.719], [-6.149, 3.563, 4.731], [-6.155, -3.552, 5.364], [-1.552, 4.437, 5.364], [-4.619, -0.895, 5.333], [-6.152, 1.784, 5.341], [-1.524, -0.899, 5.359], [-3.069, 1.784, 5.328], [-4.611, 4.452, 5.37], [-3.06, 1.788, 7.195], [-4.622, -0.9, 7.205], [-6.149, 1.79, 7.219], [-6.159, -3.551, 7.256], [-1.515, -0.903, 7.259], [-1.56, 4.434, 7.264], [-4.614, 4.458, 7.28], [-3.074, 0.007, 7.776], [-6.156, 0.004, 7.817], [-4.595, 2.656, 7.832], [-7.674, 2.68, 7.918], [-1.534, 2.656, 7.921], [-4.64, -2.665, 7.923], [-3.08, 5.328, 7.96], [-2.993, 0.084, 9.581], [-6.224, 0.037, 9.641], [-4.58, 2.613, 9.706], [-4.675, -2.762, 9.774], [-1.56, 2.69, 9.806], [-7.649, 2.649, 9.815], [-3.115, 5.334, 9.975], [-6.117, 1.742, 10.314], [-3.036, 1.735, 10.374], [-1.561, -0.676, 10.394], [-4.794, 4.297, 10.44], [-1.409, 4.405, 10.482], [-4.57, -0.842, 10.669], [-6.202, -3.578, 11.17], [-3.225, 5.454, 12.25], [-4.895, 1.192, 12.464], [-2.36, 0.162, 12.732], [-6.804, -0.631, 12.886], [-5.234, 3.707, 12.898], [-2.658, 2.772, 13.63], [-7.352, 2.042, 13.682], [-4.362, -1.632, 13.744], [-6.345, -3.387, 14.562], [-4.785, 1.071, 14.751], [-3.26, 5.527, 14.765], [-5.3, 3.736, 15.586], [-6.867, -0.713, 15.572], [-2.221, 0.194, 15.532], [-2.737, 2.836, 16.455], [-4.304, -1.588, 16.48], [-7.35, 1.976, 16.453], [-6.339, -3.367, 17.39], [-3.26, 5.525, 17.426], [-4.792, 1.071, 17.449], [-5.317, 3.735, 18.324], [-6.854, -0.685, 18.322], [-2.22, 0.183, 18.312], [-2.74, 2.856, 19.263], [-4.288, -1.592, 19.264], [-7.361, 1.971, 19.272], [-6.345, -3.32, 20.166], [-3.289, 5.494, 20.172], [-4.755, 1.067, 20.177]]}, "structure_relaxed_in_r2scan": {"lattice_angstrom": [[-1.538, 7.991, 0.0], [-6.152, -5.327, 0.0], [-2.721, -4.249, 37.336]], "species": ["Hf", "Hf", "Hf", "Ru", "Ru", "Ru", "Hf", "Hf", "Hf", "Ru", "Ru", "Ru", "Si", "Si", "Si", "Si", "Si", "Si", "Si", "C", "C", "C", "C", "C", "C", "C", "Si", "Si", "Si", "Si", "Si", "Si", "Si", "C", "C", "C", "C", "C", "C", "C", "Si", "Si", "Si", "Si", "Si", "Si", "Si", "C", "C", "C", "C", "C", "C", "C", "Si", "Si", "Si", "Si", "Si", "Si", "Si", "C", "C", "C", "C", "C", "C", "C", "Si", "Si", "Si", "Si", "Si", "Si", "Si", "C", "C", "C", "C", "C", "C", "C", "Si", "Si", "Si", "Si", "Si", "Si", "Si", "C", "C", "C", "C", "C", "C", "C", "Si", "Si", "Si", "Si", "Si", "Si", "Si", "C", "C", "C", "C", "C", "C", "C", "Si", "Si", "Si", "Si", "Si", "Si", "Si", "C", "C", "C", "C", "C", "C", "C", "Si", "Si", "Si", "Si", "Si", "Si", "Si", "C", "C", "C", "C", "C", "C", "C", "Si", "Si", "Si", "Si", "Si", "Hf", "Hf", "Hf", "Si", "Ru", "Ru", "Ru", "Hf", "Hf", "Hf", "Ru", "Ru", "Ru", "Hf", "Hf", "Hf", "Ru", "Ru", "Ru", "Hf", "Hf", "Hf", "Ru", "Ru", "Ru", "Hf", "Hf", "Hf", "Ru", "Ru", "Ru"], "cartesian_positions_angstrom": [[-1.1, -0.032, -16.296], [-5.572, -0.944, -16.294], [-4.095, 3.646, -16.289], [-6.15, 1.783, -15.461], [-3.062, -1.782, -15.445], [-1.535, 2.665, -15.358], [-5.199, -3.758, -14.408], [-1.814, 5.362, -14.414], [-3.728, 1.062, -14.426], [-5.44, -1.192, -13.666], [-3.898, 3.849, -13.662], [-1.391, 0.024, -13.655], [-1.555, 2.614, -12.709], [-4.172, -2.648, -12.236], [-3.262, -0.399, -12.24], [-3.312, 5.689, -12.24], [-6.131, 0.381, -12.157], [-7.366, 2.48, -12.154], [-4.966, 2.505, -12.156], [-1.537, 2.66, -10.604], [-3.074, 5.37, -10.387], [-4.576, -2.686, -10.386], [-3.116, -0.021, -10.39], [-6.14, 0.025, -10.318], [-7.676, 2.64, -10.315], [-4.645, 2.664, -10.317], [-1.542, 4.426, -9.852], [-6.16, -3.544, -9.848], [-3.066, 1.779, -9.852], [-4.623, -0.902, -9.732], [-1.548, -0.875, -9.731], [-4.598, 4.44, -9.728], [-6.154, 1.776, -9.642], [-1.546, 4.426, -7.922], [-6.161, -3.539, -7.919], [-3.063, 1.776, -7.922], [-4.616, -0.895, -7.856], [-1.546, -0.884, -7.856], [-4.607, 4.442, -7.854], [-6.153, 1.775, -7.802], [-6.164, -1.777, -7.255], [-1.535, 0.898, -7.256], [-3.069, 3.542, -7.256], [-4.597, 0.888, -7.239], [-1.548, 6.199, -7.239], [-6.162, 3.566, -7.238], [-3.077, -1.776, -7.224], [-1.535, 0.891, -5.356], [-3.075, 3.547, -5.356], [-6.156, -1.775, -5.355], [-1.543, 6.206, -5.347], [-3.076, -1.776, -5.338], [-4.604, 0.888, -5.347], [-6.158, 3.56, -5.347], [-6.154, -3.548, -4.722], [-1.541, 4.435, -4.722], [-4.615, -0.888, -4.724], [-6.152, 1.776, -4.729], [-1.538, -0.887, -4.724], [-3.071, 1.775, -4.723], [-4.614, 4.438, -4.724], [-6.152, -3.552, -2.836], [-1.538, 4.44, -2.836], [-4.614, -0.888, -2.836], [-6.152, 1.776, -2.836], [-1.538, -0.888, -2.836], [-3.076, 1.776, -2.836], [-4.614, 4.44, -2.836], [-4.614, -2.664, -2.205], [-6.152, 0.0, -2.205], [-3.076, 0.0, -2.205], [-4.614, 2.664, -2.205], [0.0, 0.0, -2.205], [-1.538, 2.664, -2.205], [-3.076, 5.327, -2.205], [-4.614, -2.664, -0.312], [-6.152, 0.0, -0.312], [-3.076, 0.0, -0.312], [-4.614, 2.664, -0.312], [0.0, 0.0, -0.312], [-1.538, 2.664, -0.312], [-3.076, 5.327, -0.312], [-6.152, -3.552, 0.312], [-1.538, 4.44, 0.312], [-4.614, -0.888, 0.312], [-6.152, 1.776, 0.312], [-1.538, -0.888, 0.312], [-3.076, 1.776, 0.312], [-4.614, 4.44, 0.312], [-6.152, -3.552, 2.199], [-1.538, 4.44, 2.199], [-4.614, -0.888, 2.199], [-6.152, 1.776, 2.199], [-1.538, -0.888, 2.199], [-3.076, 1.776, 2.199], [-4.614, 4.44, 2.199], [-1.538, 0.888, 2.83], [-3.076, 3.552, 2.83], [-6.152, -1.776, 2.83], [-1.538, 6.215, 2.83], [-3.076, -1.776, 2.83], [-4.614, 0.888, 2.83], [-6.152, 3.552, 2.83], [-1.534, 0.878, 4.723], [-3.081, 3.556, 4.717], [-6.161, -1.781, 4.727], [-1.533, 6.21, 4.722], [-3.071, -1.776, 4.725], [-4.613, 0.886, 4.72], [-6.15, 3.558, 4.728], [-6.156, -3.556, 5.36], [-1.551, 4.435, 5.358], [-4.618, -0.897, 5.339], [-6.151, 1.78, 5.341], [-1.526, -0.901, 5.356], [-3.068, 1.78, 5.329], [-4.61, 4.446, 5.362], [-3.058, 1.785, 7.196], [-4.618, -0.903, 7.215], [-6.147, 1.782, 7.221], [-6.161, -3.558, 7.25], [-1.517, -0.905, 7.256], [-1.559, 4.433, 7.259], [-4.61, 4.445, 7.269], [-3.071, 0.008, 7.784], [-6.158, -0.004, 7.822], [-4.591, 2.648, 7.832], [-7.67, 2.67, 7.905], [-1.533, 2.658, 7.913], [-4.634, -2.678, 7.898], [-3.083, 5.326, 7.943], [-2.979, 0.096, 9.592], [-6.228, 0.028, 9.648], [-4.572, 2.606, 9.707], [-4.639, -2.777, 9.754], [-1.567, 2.717, 9.808], [-7.64, 2.624, 9.813], [-3.126, 5.342, 9.974], [-6.091, 1.723, 10.336], [-3.034, 1.742, 10.393], [-1.556, -0.693, 10.386], [-4.77, 4.284, 10.449], [-1.432, 4.431, 10.494], [-4.56, -0.86, 10.637], [-6.182, -3.58, 11.083], [-3.248, 5.48, 12.26], [-4.923, 1.176, 12.455], [-2.375, 0.162, 12.738], [-6.866, -0.59, 12.919], [-5.235, 3.76, 12.898], [-2.673, 2.789, 13.638], [-7.363, 2.08, 13.685], [-4.41, -1.598, 13.736], [-6.356, -3.364, 14.646], [-4.801, 1.105, 14.755], [-3.282, 5.55, 14.796], [-5.301, 3.76, 15.596], [-6.894, -0.684, 15.595], [-2.233, 0.204, 15.548], [-2.752, 2.862, 16.469], [-4.298, -1.562, 16.499], [-7.357, 1.98, 16.466], [-6.332, -3.359, 17.38], [-3.26, 5.545, 17.44], [-4.793, 1.082, 17.445], [-5.309, 3.747, 18.309], [-6.839, -0.685, 18.314], [-2.217, 0.194, 18.303], [-2.723, 2.861, 19.23], [-4.277, -1.583, 19.262], [-7.345, 1.977, 19.254], [-6.33, -3.318, 20.136], [-3.265, 5.487, 20.148], [-4.725, 1.08, 20.149]]}}, {"contact_face": "(111)", "contact_strains_percent": [1.0, 1.0], "area_angstrom2": 73.7, "formula": "C80Hf28Ru28Si88", "electron_barrier_eV": 1.77, "hole_barrier_eV": 1.37, "interface_energy_J_per_m2": 2.18, "rough_electron_barrier_at_the_opposite_face_eV": 1.42, "k_mesh": [4, 4, 1], "largest_force_eV_per_angstrom": 0.114, "relaxation_settled": true, "thickest_mixed_layer_angstrom": 0.0, "contact_atoms": 56, "contact_atoms_over_3.6_angstrom_from_the_semiconductors": 34, "structure_from_the_learned_potential": {"lattice_angstrom": [[9.227, 0.0, 0.0], [-4.614, 7.991, 0.0], [1.866, 1.598, 37.588]], "species": ["Hf", "Hf", "Hf", "Hf", "Ru", "Ru", "Ru", "Ru", "Hf", "Hf", "Hf", "Hf", "Ru", "Ru", "Ru", "Ru", "Si", "Si", "Si", "Si", "Si", "Si", "Si", "Si", "Si", "C", "C", "C", "C", "C", "C", "C", "C", "C", "Si", "Si", "Si", "Si", "Si", "Si", "Si", "Si", "Si", "C", "C", "C", "C", "C", "C", "C", "C", "C", "Si", "Si", "Si", "Si", "Si", "Si", "Si", "Si", "Si", "C", "C", "C", "C", "C", "C", "C", "C", "C", "Si", "Si", "Si", "Si", "Si", "Si", "Si", "Si", "Si", "C", "C", "C", "C", "C", "C", "C", "C", "C", "Si", "Si", "Si", "Si", "Si", "Si", "Si", "Si", "Si", "C", "C", "C", "C", "C", "C", "C", "C", "C", "Si", "Si", "Si", "Si", "Si", "Si", "Si", "Si", "Si", "C", "C", "C", "C", "C", "C", "C", "C", "C", "Si", "Si", "Si", "Si", "Si", "Si", "Si", "Si", "Si", "C", "C", "C", "C", "C", "C", "C", "C", "C", "Si", "Si", "Si", "Si", "Si", "Si", "Si", "Si", "Si", "C", "C", "C", "C", "C", "C", "C", "C", "C", "Si", "Si", "Si", "Si", "Si", "Si", "Si", "Si", "Si", "C", "C", "C", "Si", "C", "C", "C", "C", "C", "Si", "Si", "Si", "Si", "Si", "Si", "Hf", "Hf", "Hf", "Hf", "Ru", "Ru", "Ru", "Ru", "Hf", "Hf", "Hf", "Hf", "Ru", "Ru", "Ru", "Ru", "Hf", "Hf", "Hf", "Hf", "Ru", "Ru", "Ru", "Ru", "Hf", "Hf", "Hf", "Hf", "Ru", "Ru", "Ru", "Ru", "Hf", "Hf", "Hf", "Hf", "Ru", "Ru", "Ru", "Ru"], "cartesian_positions_angstrom": [[-1.83, 6.381, -16.49], [0.478, 2.386, -16.418], [2.781, 6.378, -16.416], [5.079, 2.394, -16.408], [7.429, 1.032, -15.6], [2.773, 1.088, -15.53], [5.054, 5.041, -15.524], [0.488, 5.045, -15.454], [-4.077, 7.676, -14.625], [0.414, 7.718, -14.587], [-1.857, 3.774, -14.584], [2.761, 3.729, -14.375], [-1.798, 6.366, -13.762], [0.269, 2.393, -13.726], [2.662, 6.554, -13.722], [5.414, 2.209, -13.711], [0.141, 5.259, -12.734], [8.706, 0.296, -12.308], [5.927, 5.327, -12.289], [2.949, 0.186, -12.282], [7.519, 2.389, -12.28], [6.299, 0.284, -12.278], [1.844, 2.29, -12.111], [3.551, 5.244, -12.112], [4.154, 2.92, -12.039], [0.061, 5.291, -10.616], [9.185, 0.02, -10.454], [7.654, 2.669, -10.405], [6.126, 0.024, -10.403], [-3.065, 5.309, -10.39], [-1.522, 7.985, -10.387], [3.12, 5.332, -10.305], [1.553, 2.618, -10.305], [4.567, 2.687, -10.248], [-1.497, 4.45, -9.868], [0.008, 7.06, -9.866], [-3.095, 7.109, -9.824], [1.552, 4.429, -9.823], [-0.028, 1.779, -9.76], [3.056, 7.121, -9.76], [6.129, 1.787, -9.738], [4.639, 4.456, -9.658], [3.071, 1.741, -9.657], [0.003, 7.081, -7.934], [-1.519, 4.444, -7.935], [-3.092, 7.109, -7.913], [1.537, 4.438, -7.909], [-0.014, 1.771, -7.873], [3.07, 7.114, -7.873], [6.148, 1.776, -7.86], [4.626, 4.447, -7.808], [3.073, 1.758, -7.808], [-1.539, 6.214, -7.285], [1.533, 6.208, -7.262], [0.002, 3.556, -7.262], [4.619, 0.863, -7.237], [6.174, 3.556, -7.238], [7.683, 0.89, -7.231], [4.611, 6.23, -7.231], [1.522, 0.879, -7.231], [3.071, 3.552, -7.225], [1.537, 6.213, -5.361], [4.618, 0.878, -5.346], [3.073, 3.553, -5.34], [4.613, 6.222, -5.343], [7.688, 0.888, -5.343], [6.162, 3.553, -5.346], [-1.54, 6.216, -5.374], [1.531, 0.884, -5.343], [0.001, 3.553, -5.361], [3.072, 7.103, -4.723], [6.152, 1.774, -4.722], [4.616, 4.441, -4.726], [-3.074, 7.102, -4.723], [-0.002, 1.778, -4.723], [-1.533, 4.443, -4.728], [-0.001, 7.096, -4.728], [3.075, 1.771, -4.726], [1.535, 4.44, -4.724], [3.076, 7.103, -2.836], [6.152, 1.776, -2.836], [4.614, 4.44, -2.836], [-3.076, 7.103, -2.836], [0.0, 1.776, -2.836], [-1.538, 4.44, -2.836], [0.0, 7.103, -2.836], [3.076, 1.776, -2.836], [1.538, 4.44, -2.836], [0.0, 0.0, -2.205], [7.69, 2.664, -2.205], [6.152, 5.327, -2.205], [-1.538, 7.991, -2.205], [1.538, 2.664, -2.205], [0.0, 5.327, -2.205], [1.538, 7.991, -2.205], [4.614, 2.664, -2.205], [3.076, 5.327, -2.205], [0.0, 0.0, -0.312], [7.69, 2.664, -0.312], [6.152, 5.327, -0.312], [-1.538, 7.991, -0.312], [1.538, 2.664, -0.312], [0.0, 5.327, -0.312], [1.538, 7.991, -0.312], [4.614, 2.664, -0.312], [3.076, 5.327, -0.312], [3.076, 7.103, 0.312], [6.152, 1.776, 0.312], [4.614, 4.44, 0.312], [-3.076, 7.103, 0.312], [0.0, 1.776, 0.312], [-1.538, 4.44, 0.312], [0.0, 7.103, 0.312], [3.076, 1.776, 0.312], [1.538, 4.44, 0.312], [3.076, 7.103, 2.199], [6.152, 1.776, 2.199], [4.614, 4.44, 2.199], [-3.076, 7.103, 2.199], [0.0, 1.776, 2.199], [-1.538, 4.44, 2.199], [0.0, 7.103, 2.199], [3.076, 1.776, 2.199], [1.538, 4.44, 2.199], [1.538, 6.215, 2.83], [4.614, 0.888, 2.83], [3.076, 3.552, 2.83], [4.614, 6.215, 2.83], [7.69, 0.888, 2.83], [6.152, 3.552, 2.83], [-1.538, 6.215, 2.83], [1.538, 0.888, 2.83], [0.0, 3.552, 2.83], [1.525, 6.211, 4.733], [4.61, 0.88, 4.728], [3.069, 3.557, 4.742], [4.616, 6.213, 4.722], [7.705, 0.88, 4.7], [6.158, 3.562, 4.728], [-1.535, 6.215, 4.73], [1.542, 0.889, 4.722], [-0.002, 3.567, 4.733], [3.068, 7.094, 5.327], [6.167, 1.768, 5.288], [4.613, 4.444, 5.355], [-3.068, 7.1, 5.343], [0.006, 1.79, 5.327], [-1.534, 4.453, 5.384], [-0.009, 7.095, 5.384], [3.073, 1.776, 5.355], [1.529, 4.446, 5.399], [6.19, 1.755, 7.138], [0.008, 1.8, 7.198], [3.061, 7.088, 7.198], [-3.07, 7.103, 7.217], [4.613, 4.441, 7.26], [3.075, 1.778, 7.259], [-1.543, 4.46, 7.308], [-0.017, 7.099, 7.307], [1.53, 4.446, 7.322], [9.214, 0.01, 7.733], [4.653, 2.642, 7.751], [-1.537, 2.659, 7.834], [1.544, 7.995, 7.833], [3.047, 0.018, 7.932], [3.086, 5.339, 7.932], [1.535, 2.653, 7.932], [6.122, 5.348, 7.934], [-0.006, 5.331, 8.019], [9.16, 0.041, 9.545], [7.524, 2.657, 9.746], [6.076, 0.147, 9.746], [5.612, 2.083, 9.795], [3.062, 5.417, 9.795], [1.458, 2.634, 9.795], [2.986, 0.051, 9.798], [6.064, 5.384, 9.799], [-0.028, 5.343, 10.009], [3.088, 7.21, 10.348], [-0.083, 1.714, 10.352], [-3.217, 7.189, 10.352], [1.753, 4.318, 10.491], [-1.794, 4.38, 10.503], [-0.074, 7.356, 10.503], [2.646, 1.555, 11.47], [4.596, 4.93, 11.474], [6.762, 1.436, 11.926], [0.02, 5.317, 12.222], [-4.593, 7.988, 12.513], [2.307, 3.999, 12.888], [0.033, 7.942, 12.926], [-2.246, 3.999, 12.93], [-2.356, 6.692, 13.59], [2.415, 6.639, 13.637], [0.077, 2.587, 13.646], [4.617, 2.666, 13.759], [4.651, 5.334, 14.586], [2.326, 1.304, 14.586], [6.97, 1.309, 14.641], [0.034, 5.314, 14.799], [-2.257, 4.001, 15.591], [-4.57, 7.97, 15.491], [2.329, 3.989, 15.597], [0.027, 7.954, 15.585], [0.039, 2.627, 16.487], [-2.296, 6.658, 16.474], [4.646, 2.654, 16.48], [2.365, 6.653, 16.488], [4.649, 5.334, 17.418], [6.971, 1.31, 17.421], [0.034, 5.314, 17.459], [2.327, 1.307, 17.413], [-2.279, 3.985, 18.369], [-4.578, 7.975, 18.348], [2.348, 3.983, 18.361], [0.035, 7.981, 18.339], [2.357, 6.643, 19.303], [4.648, 2.666, 19.308], [-2.29, 6.643, 19.314], [0.036, 2.644, 19.324], [4.635, 5.325, 20.249], [6.942, 1.308, 20.205], [0.039, 5.334, 20.217], [2.364, 1.306, 20.199]]}, "structure_relaxed_in_r2scan": {"lattice_angstrom": [[9.227, 0.0, 0.0], [-4.614, 7.991, 0.0], [1.839, 1.609, 37.564]], "species": ["Hf", "Hf", "Hf", "Hf", "Ru", "Ru", "Ru", "Ru", "Hf", "Hf", "Hf", "Hf", "Ru", "Ru", "Ru", "Ru", "Si", "Si", "Si", "Si", "Si", "Si", "Si", "Si", "Si", "C", "C", "C", "C", "C", "C", "C", "C", "C", "Si", "Si", "Si", "Si", "Si", "Si", "Si", "Si", "Si", "C", "C", "C", "C", "C", "C", "C", "C", "C", "Si", "Si", "Si", "Si", "Si", "Si", "Si", "Si", "Si", "C", "C", "C", "C", "C", "C", "C", "C", "C", "Si", "Si", "Si", "Si", "Si", "Si", "Si", "Si", "Si", "C", "C", "C", "C", "C", "C", "C", "C", "C", "Si", "Si", "Si", "Si", "Si", "Si", "Si", "Si", "Si", "C", "C", "C", "C", "C", "C", "C", "C", "C", "Si", "Si", "Si", "Si", "Si", "Si", "Si", "Si", "Si", "C", "C", "C", "C", "C", "C", "C", "C", "C", "Si", "Si", "Si", "Si", "Si", "Si", "Si", "Si", "Si", "C", "C", "C", "C", "C", "C", "C", "C", "C", "Si", "Si", "Si", "Si", "Si", "Si", "Si", "Si", "Si", "C", "C", "C", "C", "C", "C", "C", "C", "C", "Si", "Si", "Si", "Si", "Si", "Si", "Si", "Si", "Si", "C", "C", "C", "Si", "C", "C", "C", "C", "C", "Si", "Si", "Si", "Si", "Si", "Si", "Hf", "Hf", "Hf", "Hf", "Ru", "Ru", "Ru", "Ru", "Hf", "Hf", "Hf", "Hf", "Ru", "Ru", "Ru", "Ru", "Hf", "Hf", "Hf", "Hf", "Ru", "Ru", "Ru", "Ru", "Hf", "Hf", "Hf", "Hf", "Ru", "Ru", "Ru", "Ru", "Hf", "Hf", "Hf", "Hf", "Ru", "Ru", "Ru", "Ru"], "cartesian_positions_angstrom": [[-1.818, 6.375, -16.498], [0.492, 2.383, -16.428], [2.794, 6.37, -16.429], [5.096, 2.383, -16.402], [7.432, 1.035, -15.627], [2.798, 1.067, -15.565], [5.086, 5.032, -15.568], [0.489, 5.044, -15.503], [-4.081, 7.681, -14.659], [0.427, 7.692, -14.579], [-1.832, 3.772, -14.575], [2.748, 3.738, -14.425], [-1.825, 6.376, -13.749], [0.283, 2.351, -13.727], [2.716, 6.568, -13.727], [5.437, 2.187, -13.716], [0.105, 5.265, -12.684], [8.707, 0.298, -12.3], [5.924, 5.256, -12.294], [3.013, 0.227, -12.299], [7.531, 2.381, -12.279], [6.317, 0.277, -12.281], [1.855, 2.341, -12.105], [3.514, 5.213, -12.106], [4.194, 2.902, -12.044], [0.048, 5.298, -10.597], [9.187, 0.022, -10.454], [7.65, 2.666, -10.403], [6.128, 0.031, -10.405], [-3.077, 5.308, -10.397], [-1.526, 7.999, -10.399], [3.107, 5.335, -10.3], [1.544, 2.631, -10.299], [4.558, 2.694, -10.242], [-1.509, 4.449, -9.857], [0.004, 7.071, -9.86], [-3.091, 7.109, -9.837], [1.54, 4.437, -9.802], [-0.031, 1.781, -9.755], [3.055, 7.125, -9.756], [6.123, 1.79, -9.732], [4.628, 4.463, -9.651], [3.061, 1.75, -9.651], [0.003, 7.086, -7.93], [-1.522, 4.443, -7.928], [-3.089, 7.109, -7.918], [1.533, 4.441, -7.895], [-0.016, 1.773, -7.87], [3.069, 7.116, -7.871], [6.144, 1.779, -7.856], [4.622, 4.45, -7.805], [3.069, 1.761, -7.805], [-1.538, 6.214, -7.284], [1.531, 6.212, -7.257], [-0.001, 3.558, -7.256], [4.615, 0.867, -7.237], [6.169, 3.559, -7.236], [7.681, 0.891, -7.229], [4.612, 6.232, -7.232], [1.521, 0.878, -7.232], [3.069, 3.554, -7.223], [1.536, 6.215, -5.357], [4.616, 0.88, -5.346], [3.072, 3.553, -5.338], [4.613, 6.224, -5.343], [7.687, 0.888, -5.342], [6.16, 3.552, -5.345], [-1.541, 6.217, -5.372], [1.529, 0.883, -5.343], [-0.001, 3.552, -5.356], [3.072, 7.105, -4.721], [6.152, 1.774, -4.72], [4.615, 4.443, -4.724], [-3.075, 7.102, -4.722], [-0.004, 1.777, -4.721], [-1.536, 4.443, -4.726], [-0.002, 7.099, -4.726], [3.073, 1.772, -4.724], [1.535, 4.441, -4.723], [3.076, 7.103, -2.836], [6.152, 1.776, -2.836], [4.614, 4.44, -2.836], [-3.076, 7.103, -2.836], [0.0, 1.776, -2.836], [-1.538, 4.44, -2.836], [0.0, 7.103, -2.836], [3.076, 1.776, -2.836], [1.538, 4.44, -2.836], [0.0, 0.0, -2.205], [7.69, 2.664, -2.205], [6.152, 5.327, -2.205], [-1.538, 7.991, -2.205], [1.538, 2.664, -2.205], [0.0, 5.327, -2.205], [1.538, 7.991, -2.205], [4.614, 2.664, -2.205], [3.076, 5.327, -2.205], [0.0, 0.0, -0.312], [7.69, 2.664, -0.312], [6.152, 5.327, -0.312], [-1.538, 7.991, -0.312], [1.538, 2.664, -0.312], [0.0, 5.327, -0.312], [1.538, 7.991, -0.312], [4.614, 2.664, -0.312], [3.076, 5.327, -0.312], [3.076, 7.103, 0.312], [6.152, 1.776, 0.312], [4.614, 4.44, 0.312], [-3.076, 7.103, 0.312], [0.0, 1.776, 0.312], [-1.538, 4.44, 0.312], [0.0, 7.103, 0.312], [3.076, 1.776, 0.312], [1.538, 4.44, 0.312], [3.076, 7.103, 2.199], [6.152, 1.776, 2.199], [4.614, 4.44, 2.199], [-3.076, 7.103, 2.199], [0.0, 1.776, 2.199], [-1.538, 4.44, 2.199], [0.0, 7.103, 2.199], [3.076, 1.776, 2.199], [1.538, 4.44, 2.199], [1.538, 6.215, 2.83], [4.614, 0.888, 2.83], [3.076, 3.552, 2.83], [4.614, 6.215, 2.83], [7.69, 0.888, 2.83], [6.152, 3.552, 2.83], [-1.538, 6.215, 2.83], [1.538, 0.888, 2.83], [0.0, 3.552, 2.83], [1.527, 6.211, 4.73], [4.612, 0.88, 4.723], [3.07, 3.556, 4.738], [4.617, 6.212, 4.721], [7.706, 0.88, 4.696], [6.159, 3.558, 4.723], [-1.534, 6.214, 4.728], [1.543, 0.888, 4.721], [-0.001, 3.564, 4.73], [3.068, 7.094, 5.328], [6.17, 1.766, 5.286], [4.614, 4.44, 5.352], [-3.068, 7.1, 5.345], [0.005, 1.789, 5.328], [-1.534, 4.45, 5.379], [-0.006, 7.096, 5.38], [3.075, 1.776, 5.353], [1.53, 4.444, 5.393], [6.195, 1.753, 7.127], [0.008, 1.797, 7.198], [3.063, 7.089, 7.198], [-3.071, 7.102, 7.219], [4.614, 4.44, 7.25], [3.077, 1.778, 7.251], [-1.542, 4.457, 7.302], [-0.015, 7.1, 7.302], [1.531, 4.446, 7.316], [9.216, 0.009, 7.741], [4.656, 2.641, 7.751], [-1.539, 2.657, 7.835], [1.545, 7.999, 7.835], [3.048, 0.02, 7.925], [3.089, 5.337, 7.923], [1.538, 2.651, 7.924], [6.122, 5.344, 7.925], [-0.006, 5.332, 8.005], [9.165, 0.04, 9.556], [7.512, 2.662, 9.743], [6.066, 0.159, 9.743], [5.585, 2.107, 9.825], [3.054, 5.418, 9.796], [1.45, 2.643, 9.796], [2.993, 0.05, 9.799], [6.07, 5.377, 9.798], [-0.028, 5.347, 10.018], [3.082, 7.219, 10.343], [-0.095, 1.718, 10.343], [-3.218, 7.189, 10.372], [1.74, 4.327, 10.504], [-1.788, 4.379, 10.52], [-0.072, 7.357, 10.52], [2.666, 1.57, 11.445], [4.593, 4.905, 11.444], [6.746, 1.43, 11.91], [0.016, 5.323, 12.227], [-4.609, 7.991, 12.541], [2.298, 4.003, 12.903], [0.049, 7.93, 12.946], [-2.227, 3.991, 12.948], [-2.364, 6.696, 13.619], [2.424, 6.634, 13.657], [0.078, 2.582, 13.656], [4.624, 2.664, 13.753], [4.655, 5.314, 14.629], [2.341, 1.31, 14.627], [6.954, 1.314, 14.678], [0.041, 5.309, 14.803], [-2.26, 3.992, 15.602], [-4.58, 7.975, 15.525], [2.332, 3.982, 15.607], [0.028, 7.959, 15.596], [0.034, 2.63, 16.5], [-2.293, 6.651, 16.493], [4.646, 2.654, 16.511], [2.356, 6.653, 16.505], [4.647, 5.329, 17.412], [6.962, 1.312, 17.424], [0.031, 5.314, 17.456], [2.327, 1.307, 17.408], [-2.283, 3.984, 18.364], [-4.583, 7.974, 18.337], [2.344, 3.985, 18.355], [0.026, 7.983, 18.342], [2.353, 6.645, 19.293], [4.643, 2.669, 19.291], [-2.299, 6.643, 19.291], [0.026, 2.646, 19.307], [4.626, 5.324, 20.233], [6.936, 1.31, 20.185], [0.03, 5.333, 20.195], [2.341, 1.318, 20.173]]}}, {"contact_face": "(110)", "contact_strains_percent": [4.1, -6.7], "area_angstrom2": 57.4, "formula": "C63Hf24Ru24Si68", "electron_barrier_eV": 1.6, "hole_barrier_eV": 1.54, "interface_energy_J_per_m2": 2.03, "rough_electron_barrier_at_the_opposite_face_eV": 1.78, "k_mesh": [6, 4, 1], "largest_force_eV_per_angstrom": 0.072, "relaxation_settled": true, "thickest_mixed_layer_angstrom": 0.0, "contact_atoms": 48, "contact_atoms_over_3.6_angstrom_from_the_semiconductors": 32, "structure_from_the_learned_potential": {"lattice_angstrom": [[0.0, 5.327, 0.0], [-10.765, -2.664, 0.0], [4.929, 0.61, 38.616]], "species": ["Ru", "Ru", "Ru", "Hf", "Ru", "Hf", "Hf", "Hf", "Hf", "Hf", "Ru", "Ru", "Ru", "Ru", "Hf", "Hf", "Si", "Si", "Si", "Si", "Si", "C", "C", "C", "C", "C", "C", "C", "Si", "Si", "Si", "Si", "Si", "Si", "Si", "C", "C", "C", "C", "C", "C", "C", "Si", "Si", "Si", "Si", "Si", "Si", "Si", "C", "C", "C", "C", "C", "C", "C", "Si", "Si", "Si", "Si", "Si", "Si", "Si", "C", "C", "C", "C", "C", "C", "C", "Si", "Si", "Si", "Si", "Si", "Si", "Si", "C", "C", "C", "C", "C", "C", "C", "Si", "Si", "Si", "Si", "Si", "Si", "Si", "C", "C", "C", "C", "C", "C", "C", "Si", "Si", "Si", "Si", "Si", "Si", "Si", "C", "C", "C", "C", "C", "C", "C", "Si", "Si", "Si", "Si", "Si", "Si", "Si", "C", "C", "C", "C", "C", "C", "C", "Si", "Si", "Si", "Si", "Si", "Si", "Si", "C", "C", "C", "C", "C", "C", "C", "Si", "Si", "Si", "Si", "Si", "Si", "Si", "Hf", "Ru", "Hf", "Hf", "Ru", "Hf", "Ru", "Ru", "Hf", "Ru", "Ru", "Hf", "Hf", "Ru", "Ru", "Hf", "Ru", "Ru", "Ru", "Ru", "Hf", "Hf", "Hf", "Hf", "Ru", "Ru", "Ru", "Ru", "Hf", "Hf", "Hf", "Hf"], "cartesian_positions_angstrom": [[-9.446, 1.308, -16.52], [-4.176, -0.211, -16.465], [-6.8, 3.257, -16.41], [-3.971, 2.402, -16.393], [-1.285, 2.152, -16.362], [-1.57, 4.823, -16.323], [-6.836, 0.645, -16.356], [-9.489, -1.402, -16.123], [-5.401, -1.241, -14.325], [-10.6, 1.225, -14.232], [-5.417, 1.416, -14.013], [-8.017, -0.188, -13.993], [-2.79, 3.043, -13.97], [-0.183, 1.324, -13.653], [-2.847, 0.198, -12.907], [-7.849, 2.56, -12.895], [-4.524, 2.771, -12.268], [-6.248, -0.02, -12.26], [-9.455, -0.049, -12.185], [-1.351, 2.869, -12.183], [-10.754, 2.436, -11.986], [-7.708, 2.65, -10.528], [-3.051, 0.013, -10.523], [-4.6, 2.67, -10.406], [-6.174, 0.005, -10.399], [-9.256, -0.023, -10.331], [-1.525, 2.672, -10.329], [-10.762, 2.65, -10.193], [-4.578, -0.857, -9.835], [-6.183, 1.798, -9.831], [-3.072, 1.745, -9.804], [-7.699, -0.94, -9.803], [-9.182, 1.771, -9.736], [-1.588, 4.455, -9.724], [-0.013, 1.777, -9.669], [-4.609, -0.884, -7.921], [-6.155, 1.778, -7.92], [-7.689, -0.902, -7.9], [-3.078, 1.768, -7.897], [-9.209, 1.77, -7.852], [-1.557, 4.442, -7.843], [-10.769, -0.882, -7.814], [-6.145, 3.549, -7.273], [-4.618, 0.886, -7.272], [-7.676, 0.877, -7.251], [-3.09, 3.545, -7.248], [-9.217, -1.78, -7.225], [-10.766, 0.9, -7.22], [-1.552, 0.889, -7.219], [-1.544, 0.89, -5.335], [-9.222, -1.776, -5.339], [-10.765, 0.894, -5.335], [-6.149, 3.549, -5.367], [-7.682, 0.883, -5.354], [-3.083, 3.548, -5.352], [-4.616, 0.885, -5.367], [-10.765, -0.887, -4.72], [-7.683, -0.89, -4.725], [-9.221, 1.774, -4.722], [-4.617, -0.888, -4.73], [-6.149, 1.775, -4.731], [-1.544, 4.438, -4.721], [-3.084, 1.775, -4.724], [-10.765, -0.888, -2.836], [-7.69, -0.888, -2.836], [-9.227, 1.776, -2.836], [-4.614, -0.888, -2.836], [-6.152, 1.776, -2.836], [-1.538, 4.44, -2.836], [-3.076, 1.776, -2.836], [-9.227, 0.0, -2.205], [-6.152, 0.0, -2.205], [-7.69, 2.664, -2.205], [-3.076, 0.0, -2.205], [-4.614, 2.664, -2.205], [0.0, 0.0, -2.205], [-1.538, 2.664, -2.205], [-9.227, 0.0, -0.312], [-6.152, 0.0, -0.312], [-7.69, 2.664, -0.312], [-3.076, 0.0, -0.312], [-4.614, 2.664, -0.312], [0.0, 0.0, -0.312], [-1.538, 2.664, -0.312], [-10.765, -0.888, 0.312], [-7.69, -0.888, 0.312], [-9.227, 1.776, 0.312], [-4.614, -0.888, 0.312], [-6.152, 1.776, 0.312], [-1.538, 4.44, 0.312], [-3.076, 1.776, 0.312], [-10.765, -0.888, 2.199], [-7.69, -0.888, 2.199], [-9.227, 1.776, 2.199], [-4.614, -0.888, 2.199], [-6.152, 1.776, 2.199], [-1.538, 4.44, 2.199], [-3.076, 1.776, 2.199], [-1.538, 0.888, 2.83], [-9.227, -1.776, 2.83], [-10.765, 0.888, 2.83], [-6.152, 3.552, 2.83], [-7.69, 0.888, 2.83], [-3.076, 3.552, 2.83], [-4.614, 0.888, 2.83], [-1.526, 0.885, 4.724], [-9.228, -1.78, 4.742], [-10.754, 0.886, 4.737], [-6.162, 3.56, 4.722], [-7.696, 0.882, 4.732], [-3.072, 3.556, 4.712], [-4.616, 0.902, 4.713], [-10.76, -0.886, 5.374], [-7.701, -0.892, 5.375], [-9.219, 1.775, 5.384], [-4.615, -0.875, 5.318], [-6.166, 1.784, 5.335], [-1.531, 4.431, 5.347], [-3.064, 1.778, 5.324], [-4.616, -0.871, 7.183], [-3.059, 1.772, 7.194], [-6.171, 1.791, 7.214], [-1.532, 4.419, 7.231], [-10.761, -0.884, 7.278], [-7.707, -0.888, 7.29], [-9.208, 1.781, 7.303], [-4.606, 2.665, 7.753], [-3.063, -0.001, 7.822], [-6.155, 0.018, 7.832], [-0.014, 5.318, 7.88], [-1.548, 2.649, 7.903], [-9.236, 0.012, 7.957], [-7.666, 2.677, 7.962], [-4.601, 2.674, 9.583], [-6.141, 0.038, 9.694], [-3.063, -0.01, 9.694], [-0.046, 5.301, 9.747], [-1.581, 2.615, 9.839], [-9.246, 0.04, 9.918], [-7.625, 2.709, 9.957], [-4.609, -0.909, 10.204], [-3.208, 1.744, 10.386], [-5.959, 1.75, 10.436], [-0.02, 1.692, 10.464], [-9.265, 1.905, 10.482], [-1.584, 4.402, 10.521], [-7.618, -0.752, 10.567], [-7.317, 2.5, 12.695], [-4.615, 1.816, 12.742], [-9.895, 0.496, 12.8], [-1.851, 1.331, 12.84], [-9.967, -2.151, 12.87], [-4.53, -0.823, 12.885], [-7.28, -0.211, 12.956], [-1.771, 4.019, 12.984], [-8.576, -1.153, 15.149], [-8.591, 1.524, 15.163], [-0.508, 2.221, 15.182], [-5.888, 0.878, 15.162], [-0.502, 4.892, 15.174], [-5.9, 3.508, 15.182], [-3.192, 0.27, 15.212], [-3.212, 2.908, 15.223], [-1.86, 3.877, 17.536], [-9.923, -2.122, 17.539], [-4.547, 1.906, 17.561], [-7.241, -0.123, 17.52], [-1.859, 1.216, 17.568], [-9.924, 0.543, 17.526], [-4.563, -0.754, 17.575], [-7.221, 2.535, 17.536], [-0.513, 2.181, 19.887], [-8.571, 1.544, 19.868], [-3.193, 0.226, 19.888], [-5.907, 3.596, 19.915], [-0.51, 4.838, 19.911], [-8.562, -1.118, 19.845], [-3.227, 2.92, 19.925], [-5.895, 0.918, 19.968]]}, "structure_relaxed_in_r2scan": {"lattice_angstrom": [[0.0, 5.327, 0.0], [-10.765, -2.664, 0.0], [4.963, 0.692, 38.557]], "species": ["Ru", "Ru", "Ru", "Hf", "Ru", "Hf", "Hf", "Hf", "Hf", "Hf", "Ru", "Ru", "Ru", "Ru", "Hf", "Hf", "Si", "Si", "Si", "Si", "Si", "C", "C", "C", "C", "C", "C", "C", "Si", "Si", "Si", "Si", "Si", "Si", "Si", "C", "C", "C", "C", "C", "C", "C", "Si", "Si", "Si", "Si", "Si", "Si", "Si", "C", "C", "C", "C", "C", "C", "C", "Si", "Si", "Si", "Si", "Si", "Si", "Si", "C", "C", "C", "C", "C", "C", "C", "Si", "Si", "Si", "Si", "Si", "Si", "Si", "C", "C", "C", "C", "C", "C", "C", "Si", "Si", "Si", "Si", "Si", "Si", "Si", "C", "C", "C", "C", "C", "C", "C", "Si", "Si", "Si", "Si", "Si", "Si", "Si", "C", "C", "C", "C", "C", "C", "C", "Si", "Si", "Si", "Si", "Si", "Si", "Si", "C", "C", "C", "C", "C", "C", "C", "Si", "Si", "Si", "Si", "Si", "Si", "Si", "C", "C", "C", "C", "C", "C", "C", "Si", "Si", "Si", "Si", "Si", "Si", "Si", "Hf", "Ru", "Hf", "Hf", "Ru", "Hf", "Ru", "Ru", "Hf", "Ru", "Ru", "Hf", "Hf", "Ru", "Ru", "Hf", "Ru", "Ru", "Ru", "Ru", "Hf", "Hf", "Hf", "Hf", "Ru", "Ru", "Ru", "Ru", "Hf", "Hf", "Hf", "Hf"], "cartesian_positions_angstrom": [[-9.486, 1.28, -16.521], [-4.187, -0.244, -16.477], [-6.817, 3.236, -16.437], [-4.042, 2.365, -16.392], [-1.376, 2.001, -16.372], [-1.582, 4.666, -16.315], [-6.872, 0.609, -16.345], [-9.529, -1.438, -16.098], [-5.403, -1.256, -14.313], [-10.609, 1.266, -14.189], [-5.428, 1.396, -14.043], [-7.98, -0.225, -13.969], [-2.802, 3.032, -14.009], [-0.173, 1.369, -13.644], [-2.818, 0.158, -12.952], [-7.843, 2.56, -12.906], [-4.532, 2.749, -12.27], [-6.229, -0.017, -12.246], [-9.428, 0.017, -12.175], [-1.382, 2.875, -12.179], [-10.777, 2.491, -11.983], [-7.712, 2.657, -10.515], [-3.042, 0.02, -10.516], [-4.594, 2.67, -10.414], [-6.169, 0.01, -10.398], [-9.253, -0.005, -10.329], [-1.519, 2.685, -10.331], [-10.758, 2.664, -10.194], [-4.573, -0.855, -9.838], [-6.177, 1.804, -9.828], [-3.064, 1.752, -9.803], [-7.696, -0.926, -9.803], [-9.184, 1.783, -9.726], [-1.58, 4.465, -9.717], [-0.007, 1.79, -9.674], [-4.606, -0.879, -7.92], [-6.15, 1.784, -7.916], [-7.687, -0.893, -7.897], [-3.073, 1.778, -7.894], [-9.208, 1.776, -7.846], [-1.551, 4.448, -7.839], [-10.765, -0.876, -7.817], [-6.143, 3.555, -7.274], [-4.613, 0.892, -7.274], [-7.673, 0.885, -7.25], [-3.086, 3.552, -7.248], [-9.214, -1.773, -7.227], [-10.764, 0.903, -7.22], [-1.549, 0.896, -7.222], [-1.542, 0.893, -5.335], [-9.222, -1.772, -5.339], [-10.764, 0.897, -5.334], [-6.148, 3.551, -5.366], [-7.681, 0.886, -5.352], [-3.082, 3.55, -5.35], [-4.615, 0.887, -5.366], [-10.764, -0.884, -4.721], [-7.682, -0.887, -4.726], [-9.221, 1.777, -4.722], [-4.616, -0.887, -4.731], [-6.147, 1.777, -4.732], [-1.542, 4.442, -4.722], [-3.082, 1.777, -4.725], [-10.765, -0.888, -2.836], [-7.69, -0.888, -2.836], [-9.227, 1.776, -2.836], [-4.614, -0.888, -2.836], [-6.152, 1.776, -2.836], [-1.538, 4.44, -2.836], [-3.076, 1.776, -2.836], [-9.227, 0.0, -2.205], [-6.152, 0.0, -2.205], [-7.69, 2.664, -2.205], [-3.076, 0.0, -2.205], [-4.614, 2.664, -2.205], [0.0, 0.0, -2.205], [-1.538, 2.664, -2.205], [-9.227, 0.0, -0.312], [-6.152, 0.0, -0.312], [-7.69, 2.664, -0.312], [-3.076, 0.0, -0.312], [-4.614, 2.664, -0.312], [0.0, 0.0, -0.312], [-1.538, 2.664, -0.312], [-10.765, -0.888, 0.312], [-7.69, -0.888, 0.312], [-9.227, 1.776, 0.312], [-4.614, -0.888, 0.312], [-6.152, 1.776, 0.312], [-1.538, 4.44, 0.312], [-3.076, 1.776, 0.312], [-10.765, -0.888, 2.199], [-7.69, -0.888, 2.199], [-9.227, 1.776, 2.199], [-4.614, -0.888, 2.199], [-6.152, 1.776, 2.199], [-1.538, 4.44, 2.199], [-3.076, 1.776, 2.199], [-1.538, 0.888, 2.83], [-9.227, -1.776, 2.83], [-10.765, 0.888, 2.83], [-6.152, 3.552, 2.83], [-7.69, 0.888, 2.83], [-3.076, 3.552, 2.83], [-4.614, 0.888, 2.83], [-1.526, 0.878, 4.726], [-9.228, -1.786, 4.741], [-10.754, 0.881, 4.737], [-6.162, 3.554, 4.723], [-7.696, 0.878, 4.732], [-3.072, 3.549, 4.711], [-4.617, 0.895, 4.713], [-10.76, -0.892, 5.372], [-7.7, -0.897, 5.373], [-9.218, 1.77, 5.382], [-4.614, -0.882, 5.319], [-6.165, 1.778, 5.337], [-1.532, 4.423, 5.348], [-3.064, 1.77, 5.324], [-4.614, -0.884, 7.184], [-3.062, 1.759, 7.193], [-6.169, 1.779, 7.216], [-1.531, 4.405, 7.236], [-10.761, -0.896, 7.278], [-7.704, -0.894, 7.292], [-9.209, 1.773, 7.303], [-4.606, 2.653, 7.759], [-3.064, -0.016, 7.827], [-6.148, 0.006, 7.839], [-0.013, 5.307, 7.883], [-1.551, 2.629, 7.9], [-9.239, 0.004, 7.95], [-7.663, 2.67, 7.954], [-4.602, 2.658, 9.586], [-6.129, 0.022, 9.7], [-3.062, -0.03, 9.697], [-0.04, 5.291, 9.752], [-1.572, 2.599, 9.851], [-9.239, 0.031, 9.914], [-7.623, 2.704, 9.962], [-4.604, -0.936, 10.238], [-3.21, 1.725, 10.369], [-5.968, 1.736, 10.425], [-0.009, 1.685, 10.461], [-9.254, 1.889, 10.472], [-1.586, 4.391, 10.53], [-7.609, -0.75, 10.573], [-7.334, 2.531, 12.67], [-4.6, 1.907, 12.751], [-9.911, 0.514, 12.792], [-1.83, 1.363, 12.806], [-9.983, -2.14, 12.892], [-4.546, -0.724, 12.856], [-7.31, -0.168, 12.967], [-1.775, 4.029, 12.98], [-8.588, -1.126, 15.146], [-8.598, 1.556, 15.177], [-0.516, 2.238, 15.191], [-5.898, 0.931, 15.148], [-0.504, 4.911, 15.16], [-5.901, 3.558, 15.182], [-3.193, 0.294, 15.212], [-3.221, 2.932, 15.194], [-1.869, 3.901, 17.508], [-9.931, -2.1, 17.519], [-4.552, 1.931, 17.526], [-7.243, -0.096, 17.498], [-1.865, 1.243, 17.529], [-9.934, 0.566, 17.502], [-4.572, -0.73, 17.53], [-7.227, 2.559, 17.51], [-0.515, 2.217, 19.831], [-8.586, 1.553, 19.823], [-3.191, 0.267, 19.826], [-5.912, 3.597, 19.845], [-0.528, 4.875, 19.872], [-8.562, -1.109, 19.811], [-3.233, 2.957, 19.878], [-5.89, 0.915, 19.926]]}}], "notes_on_the_results": {"notes": ["in 1 of its 3 cells the two crystals have mixed, so the interface isn't abrupt: the barrier there is that of the mixed layer found, and not of the contact's own crystal and face, and the interface energy includes the heat of that reaction, as far as this thin cell and short search let it go", "the search could add or remove atoms at the chemical potentials given, as if from a reservoir, and the interface energy includes what that gained; had the two crystals been their only source, with pure elements left over, the same cells would give 2.39 J/m², or less if those elements reacted in turn"]}, "run_times": ["structure search with the learned potential PET-MAD, 3 runs (174 to 224 atoms): 836 to 1,021 s each on 16 vCPUs (AMD EPYC).", "r²SCAN relaxation in our DFT code, 3 runs (174 to 224 atoms): 177 to 426 s each on 16 vCPUs (AMD EPYC, Intel Xeon).", "r²SCAN single point in our DFT code (174 atoms): 538 s on 16 vCPUs (AMD EPYC).", "r²SCAN single point in our DFT code, 2 runs (179 to 224 atoms): 362 to 374 s each on 16 vCPUs (AMD EPYC)."]}